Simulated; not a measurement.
{"formula": "RbMgCl3·6H2O", "space_group": "C2/c", "property": "effective masses", "method": {"name": "r²SCAN without spin–orbit coupling or phonons, as the bare bands' conductivity masses, averaged over each edge's carriers at 300 K", "program": "The DFT code and BoltzTraP2 26.3.1", "known_error": "We have no test on bands as narrow as its holes', whose masses depend strongly on the functional, and whose real carriers often hop as small polarons, while in our tests the electrons' masses of 12 semiconductors were 8% off HSE06's."}, "notes": ["A carrier's mass is the harmonic mean over directions.", "The distance to the next band is the least at one k-point, among the states within 0.1 eV of the edge.", "The remaining notes are on the crystal's structure and ground state.", "The gap in r²SCAN is typically 20 to 30% too narrow, by our tests."], "values": {"electron_mass_mₑ": 0.48, "electron_density_of_states_mass_mₑ": 0.47, "effective_density_of_conduction_states_at_300_K_per_cm3": 8.2e+18, "conduction_bottom_at": "Γ", "distance_to_the_next_conduction_band_eV": 0.9, "hole_mass_mₑ": 11, "hole_masses_by_direction_mₑ": {"at 11° from the normal to the bc plane": 10, "along b": 11, "at 11° from c": 12}, "hole_density_of_states_mass_mₑ": 13, "effective_density_of_valence_states_at_300_K_per_cm3": 1.2e+21, "valence_top_at": "Γ", "distance_to_the_next_valence_band_eV": 0.0}, "structure": {"cell": {"a": 9.312, "b": 9.546, "c": 13.312, "beta": 90.13}, "sites": [["Rb", "4e", 0, 0.4989, 0.25], ["Mg", "4a", 0, 0, 0], ["O", "8f", 0.0888, 0.0112, 0.6413], ["O", "8f", 0.0938, 0.1879, 0.464], ["O", "8f", 0.1809, 0.1026, 0.9494], ["H", "8f", 0.0614, 0.2819, 0.4811], ["H", "8f", 0.1225, 0.0703, 0.1784], ["H", "8f", 0.135, 0.0923, 0.6717], ["H", "8f", 0.1529, 0.1983, 0.4043], ["H", "8f", 0.1951, 0.1528, 0.8865], ["H", "8f", 0.2237, 0.4212, 0.0259], ["Cl", "4b", 0, 0.5, 0], ["Cl", "8f", 0.2457, 0.2406, 0.254]], "relaxed_in": "r²SCAN", "starting_structure": "a calculated one from the Materials Project"}, "ground_state": {"method": "r²SCAN", "program": "dft", "energy_above_hull_meV_per_atom": 0, "magnetic_order": "none"}, "notes_on_the_results": {"notes": ["The remaining notes are on the crystal's structure and ground state.", "The crystal's relaxation began in space group P1 with 46 atoms in the primitive cell, and ended within 0.03 Å of the higher symmetry of space group C2/c."]}, "run_times": {"this_property": ["r²SCAN single point with band energies, 6 runs (46 atoms, 16 k-points): from 23 s (bands at 7 k-points) to 2.7 min (bands at 320 k-points) on 16 vCPUs (Intel Xeon), summing to 9.9 min.", "BoltzTraP2, band interpolation and Boltzmann transport (46 atoms, 21 bands, 585 irreducible k-points): 44 s on 4 vCPUs (AMD EPYC).", "Together these used 2.7 vCPU-hours."]}}